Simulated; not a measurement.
{"formula": "MgMnP2O7", "space_group": "P2_1/c", "property": "relaxed structure and formation energy", "method": {"name": "r²SCAN+U (U = 1.7 eV on Mn)", "program": "dft", "known_error": "On oxides and halides with a U in our tests, it missed measured formation enthalpies by 0.03 eV per atom and volumes by 1% on average. Its competing phases and elements may have used any of our builds. Put on one zero, their energies agreed within 0.13 meV per atom in nine of ten, but about one magnetic run in fifty ended in another state."}, "notes": ["A learned potential took the relaxation's first steps, and DFT finished it. No distortion of lower symmetry was looked for, except any that an order of spins or orbitals brings, so the crystal may be unstable against one.", "The hull is built from a list of measured and predicted phases of these elements, in the same method. Most of those were relaxed by a learned potential and then loosely by DFT, which in a few left the potential's cell as it was.", "The energies of the metals with a U, and of O₂, F₂ and Cl₂, each have a shift that is fitted to measured formation enthalpies.", "A label such as P1 counts that element's sites, in the structure's order.", "The formation energy is relative to hcp Mg, Mn's fitted energy, black P (measured enthalpies usually start from red P or else from white P, which lies higher) and O₂'s fitted energy.", "The relaxed crystal is itself among the listed phases, one from the Materials Project.", "In our tests on oxides of divalent Mn or Ni, the gap in r²SCAN with a U was mostly too narrow, by up to 1.8 eV.", "r²SCAN+U can choose the wrong magnetic order, or give one to a crystal that really has none."], "values": {"formation_energy_eV_per_atom": -2.661, "energy_above_hull_meV_per_atom": 5, "band_gap_eV": 4.51, "gap_is_direct": false, "least_direct_gap_eV": 4.62, "density_g_per_cm3": 3.35, "volume_Å3_per_atom": 11.4, "magnetic_order": "antiferromagnetic", "kind_of_order_is_decided_in_this_method": true, "net_moment_μB_per_formula_unit": 0.0, "dimensions_of_bonding": 3, "is_polar": false, "nearest_neighbours_Å": {"P–O": 1.5, "Mg–O": 1.96, "Mn–O": 2.11}, "neighbours": {"Mg": "5 O at 1.96 to 2.07 Å", "Mn": "6 O at 2.11 to 2.24 Å", "P1 and P2": "4 O at 1.50 to 1.61 Å", "O1, O2, O3 and O5": "1 P at 1.52 to 1.53 Å, 1 Mg at 2.02 to 2.07 Å and 1 Mn at 2.19 to 2.24 Å", "O4": "2 P at 1.59 and 1.61 Å (142° apart)", "O6": "1 P at 1.50 Å and 1 Mg at 1.96 Å", "O7": "1 P at 1.53 Å and 2 Mn at 2.11 and 2.22 Å"}, "shortest_distances_of_other_pairs_Å": {"Mg–Mn": 3.22, "Mn–Mn": 3.34}, "lowest_mixture_of_other_formulas": [{"formula": "Mg2P2O7", "space_group": "P2_1/c", "share_of_atoms": 0.5, "formation_energy_eV_per_atom": -2.866, "structure_is_from": "the Materials Project"}, {"formula": "Mn2P2O7", "space_group": "C2/m", "share_of_atoms": 0.5, "formation_energy_eV_per_atom": -2.459}], "energy_above_that_mixture_meV_per_atom": 2}, "structure": {"cell": {"a": 7.043, "b": 8.491, "c": 9.107, "beta": 112.9}, "sites": [["Mg", "4e", 0.1967, 0.0607, 0.3173], ["Mn", "4e", 0.2638, 0.0685, 0.8952], ["P", "4e", 0.0301, 0.72, 0.9663], ["P", "4e", 0.4352, 0.7355, 0.2533], ["O", "4e", 0.0114, 0.0889, 0.656], ["O", "4e", 0.0404, 0.6183, 0.3961], ["O", "4e", 0.1226, 0.2231, 0.4523], ["O", "4e", 0.25, 0.6719, 0.0953], ["O", "4e", 0.3811, 0.2377, 0.296], ["O", "4e", 0.3765, 0.6064, 0.7956], ["O", "4e", 0.4651, 0.6096, 0.3801]], "relaxed_in": "r²SCAN+U (U = 1.7 eV on Mn)", "before_relaxation": {"source": "a calculated one from the Materials Project", "space_group": "P2_1/c", "cell": {"a": 7.118, "b": 8.567, "c": 9.249, "beta": 112.84}, "sites": [["Mg", "4e", 0.198, 0.06, 0.3189], ["Mn", "4e", 0.2638, 0.0696, 0.8908], ["P", "4e", 0.0323, 0.7237, 0.9687], ["P", "4e", 0.4381, 0.7354, 0.2572], ["O", "4e", 0.006, 0.0906, 0.6504], ["O", "4e", 0.0417, 0.616, 0.3955], ["O", "4e", 0.1216, 0.2271, 0.4514], ["O", "4e", 0.2496, 0.6782, 0.1001], ["O", "4e", 0.3815, 0.238, 0.2961], ["O", "4e", 0.3851, 0.6096, 0.8088], ["O", "4e", 0.4705, 0.603, 0.3773]]}}, "notes_on_the_results": {"notes": ["Through its 5 O, Mg shares edges with 2 Mn, and corners with 5 P. Through its 6 O, Mn shares edges with 2 Mg and 1 Mn, and corners with 6 P. Through its 4 O, P1 shares corners with 3 Mg, 3 Mn and 1 P (P–O–P 142°). Through its 4 O, P2 shares corners with 2 Mg, 3 Mn and 1 P (P–O–P 142°).", "The crystal lies 5 meV per atom above another structure of this formula, one from the Materials Project in space group C2. That structure has a formation energy of −2.666 eV per atom and 11.0 Å³ per atom, and is listed with 11 atoms in its primitive cell. On its own mesh of k-points, that structure's gap is 4.2 eV in r²SCAN+U (a full calculation may find another magnetic order, and a gap that differs by about 1 eV).", "Occupations of the d shells' natural orbitals, out of 1 for each spin, with U = 1.7 eV on Mn: Mn, majority 1.00 × 3, 0.99 × 2 and minority 0.08, 0.07, 0.03, 0.02 × 2.", "The band gap is indirect, from the zone-boundary point k = (0.5, 0.5, 0) to Γ. The least direct gap lies at Γ. Here k is in the reciprocal axes of the conventional cell."]}, "run_times": {"relaxation_and_ground_state": ["The learned potential PET-OMat, first guess at the structure, which DFT may not use (44 atoms): 15 s on 4 vCPUs (AMD EPYC).", "r²SCAN+U single point, 19 runs (spin-polarised): from 8 s (44 atoms, 16 k-points, light settings) to 61 s (44 atoms, 72 k-points) on 16 vCPUs, summing to 6.6 min.", "r²SCAN+U relaxation (44 atoms, 24 k-points, spin-polarised, 7 steps): 35 s on 16 vCPUs (AMD EPYC).", "r²SCAN+U single point with band energies, 2 runs (44 atoms, 72 k-points, spin-polarised): 55 s (bands at 29 k-points) and 99 s (bands at 107 k-points) on 16 vCPUs (AMD EPYC).", "Together these used 2.6 vCPU-hours."]}}